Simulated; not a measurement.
{"formula": "AgAuZn3", "space_group": "Cmcm", "property": "Bader charges", "method": {"name": "r²SCAN, with Bader's analysis of the density", "program": "our DFT code", "known_error": "In our tests on over 100 crystals, our DFT code's and VASP's mean charges of an element differed by 0.01 e in the median, and by about 0.3 e at most, in perchlorates, where our DFT code's match a calculation with all the electrons."}, "notes": ["Sites are numbered by element in the order of the structure's list, and are given only where an element's atoms differ by 0.05 e or more.", "A Bader charge is not an oxidation state: in a salt it's usually smaller, and in an alloy it also counts how the atoms share the space.", "Our own script averages the atoms' charges, and gives any maximum of the density on a bond between two like atoms of a non-metal or metalloid to those atoms.", "Electrons between the atoms, as in an electride, count as an atom's unless the density has a maximum there.", "The values leave out spin–orbit coupling."], "values": {"mean_charges_e": {"Ag": -0.04, "Au": -0.78, "Zn": 0.28}, "charges_of_unlike_sites_e": {"Zn1": 0.18, "Zn2": 0.32}, "mean_basin_volumes_Å3": {"Ag": 18.7, "Au": 22.7, "Zn": 13.3}}, "structure": {"cell": {"a": 5.155, "b": 12.988, "c": 4.863}, "sites": [["Ag", "4c", 0, 0.4409, 0.25], ["Au", "4c", 0, 0.8208, 0.25], ["Zn", "4a", 0, 0, 0], ["Zn", "8g", 0.2459, 0.6512, 0.25]], "relaxed_in": "r²SCAN", "starting_structure": "a calculated one from the Alexandria database"}, "ground_state": {"method": "r²SCAN", "program": "our DFT code", "energy_above_hull_meV_per_atom": 65, "magnetic_order": "none"}, "run_times": {"this_property": ["Our DFT code, r²SCAN single point with Bader charges (10 atoms, 576 k-points): 67 s on 4 vCPUs (Intel Xeon)."]}}